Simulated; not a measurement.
{"formula": "SmRh2", "space_group": "Fd-3m", "property": "relaxed structure and ground state", "method": {"name": "HSEsol", "program": "our DFT code", "in_general": "The crystal is relaxed with density functional theory in our DFT code, a plane-wave PAW code, using HSEsol, a hybrid of PBEsol with a quarter of exact exchange at short range, with spin. DFT starts from a learned potential's guess (PET-MAD or PET-OMat) where that lies near the starting structure, and from the starting structure too where the guess goes far. A few collinear magnetic orders are tried wherever a moment survives, and the relaxation keeps the starting symmetry unless such an order lowers it. All this is at 0 K, for perfectly ordered crystals, without zero-point energy, spin–orbit coupling, a Hubbard U or long-range dispersion forces. Here r²SCAN relaxes each crystal first and searches its magnetic orders. HSEsol then relaxes it again on a coarser k-mesh, and its energy is corrected to the usual mesh by the change that r²SCAN shows between the two. In HSE06, where we tested it, that leaves an error of about 2 meV per atom in an insulator, and up to 20 in a metal. Where both functionals give a crystal no moments and a gap of over 0.15 eV, and r²SCAN shows that the coarser mesh displaces its structure, that is corrected in the same way.", "caveats": ["Holding 4f in the core can leave false steps in formation energy against La and Lu, which keep it in the valence. We haven't measured them in HSEsol. A frozen 4f shell overstates the lanthanides' contraction. In our r²SCAN tests against measured cells, insulators' volumes were typically 2% too large with Pr or Nd and 1 to 2% too small with Dy to Tm, against 0.5% too large with Y, La or Lu.", "HSEsol keeps HSE06's screening length, which HSE06's authors chose partly by its agreement with 13 solids' measured band gaps.", "Our PAW files hold the 4f electrons of Sm in the core, as those of a trivalent ion, so its 4f moments and levels are left out unless a method treats that shell by name."]}, "notes": ["Sm is calculated as trivalent, with its 4f electrons held in the core, so their moment and levels are left out. Its PAW file is pslibrary's, regenerated by Quantum ESPRESSO 7.5's atomic code with an added f projector that was set by agreement with VASP.", "Holding 4f in the core can leave false steps in formation energy against La and Lu, which keep it in the valence. We haven't measured them in HSEsol. A frozen 4f shell overstates the lanthanides' contraction. In our r²SCAN tests against measured cells, insulators' volumes were typically 2% too large with Pr or Nd and 1 to 2% too small with Dy to Tm, against 0.5% too large with Y, La or Lu.", "HSEsol began from r²SCAN's result, and ran on a coarser k-mesh. Its energy is corrected to the usual mesh by the change that r²SCAN shows between the two, which in a metal leaves it uncertain by 5 to 20 meV per atom."], "values": {"volume_Å3_per_atom": 17.28, "density_g_per_cm3": 11.41, "formation_energy_eV_per_atom": -0.836, "band_gap_eV": 0.0, "magnetic_order_without_4f_moments": "none"}, "structure": {"origin_choice": 2, "cell": {"a": 7.458}, "sites": [["Sm", "8a", 0.125, 0.125, 0.125], ["Rh", "16d", 0.5, 0.5, 0.5]], "relaxed_in": "HSEsol", "starting_structure": "a measured one from the Crystallography Open Database", "before_relaxation": {"space_group": "Fd-3m", "origin_choice": 2, "cell": {"a": 7.54}, "sites": [["Sm", "8a", 0.125, 0.125, 0.125], ["Rh", "16d", 0.5, 0.5, 0.5]]}}, "measured": ["Measured at an unlisted temperature: a = 7.540 Å (Zeitschrift für Metallkunde 64, 197, 1973; COD 1538084). The relaxed volume is 3.2% smaller."], "notes_on_the_results": {"notes": ["Relaxed SmRh₂: space group Fd-3m, 6 atoms in the primitive cell, 17.28 Å³ per atom, 11.41 g/cm³", "Neighbours: Sm has 12 Rh at 3.09 Å and 4 Sm at 3.23 Å. Rh has 6 Rh at 2.64 Å and 6 Sm at 3.09 Å [icosahedron].", "Formation energy: −0.836 eV per atom, from rhombohedral Sm (space group R-3m) and fcc Rh (space group Fm-3m).", "Magnetism: no moments. Sm's 4f moment is left out, since its 4f electrons are held in the core. No lower state with moments came from a search in r²SCAN, or from a start with high spins in HSEsol.", "r²SCAN had relaxed the crystal to 17.96 Å³ per atom.", "Band gap (HSEsol): none, so it is a metal."]}, "run_times": {"this_calculation": ["The learned potential PET-OMat, first guess at the structure, which DFT may not use (6 atoms): 7 s on 4 vCPUs (AMD EPYC).", "Our DFT code, r²SCAN single point, 7 runs (6 atoms): from 3 s (5×5×5 k-mesh) to 7 s (7×7×7 k-mesh, spin-polarised, light settings) on 4 vCPUs (AMD EPYC), summing to 35 s.", "Our DFT code, r²SCAN relaxation (6 atoms, 7×7×7 k-mesh, 5 steps): 8 s on 4 vCPUs (AMD EPYC).", "Our DFT code, HSEsol single point, 3 runs (6 atoms, 5×5×5 k-mesh): from 27 s to 49 s (spin-polarised) on 16 vCPUs, summing to 1.9 min.", "Our DFT code, HSEsol relaxation (6 atoms, 5×5×5 k-mesh, 5 steps): 1.7 min on 16 vCPUs (AMD EPYC).", "Together these used 60 vCPU-minutes."]}}